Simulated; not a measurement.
{"formula": "Cu3AsS0.417Se3.583", "space_group": "I-42m", "property": "random alloy", "of": {"alloy": "Cu3As(S1-xSex)4", "x": 0.896}, "method": {"name": "r²SCAN on a special quasirandom cell of 96 atoms, at 0 K and without the entropy of mixing; the gap is HSE06's without spin–orbit coupling, self-consistent on one k-point, plus what a dense mesh adds in the end members, and with degenerate band edges averaged", "program": "The DFT code, and icet 4.0 for the arrangement", "known_error": "In our tests HSE06 closed several narrow gaps, of up to 0.3 eV, and an optical one of 0.75 eV. A zero can also be false where the real crystal has a lower symmetry."}, "notes": ["The distances are means over each shared site's 4 nearest atoms."], "structure": {"cell": {"a": 5.535, "c": 10.992}, "sites": [["Cu", "2a", 0, 0, 0], ["Cu", "4d", 0, 0.5, 0.25], ["As", "2b", 0, 0, 0.5], [{"S": 0.104, "Se": 0.896}, "8i", 0.2466, 0.2466, 0.1287]], "relaxed_in": "r²SCAN", "starting_structure": "one between the relaxed Cu3AsS4 and Cu3AsSe4, both begun in the structure of Cu3AsS4, which is a calculated one from the Materials Cloud three-dimensional crystals database, as copied in the data set Massive Atomic Diversity"}, "values": {"band_gap_eV": 0, "band_gap_with_spin_orbit_eV": 0, "bowing_at_this_x_eV": null, "end_members_gaps_in_this_structure_eV": {"Cu3AsS4": 0.73, "Cu3AsSe4": -0.1}, "mixing_energy_meV_per_atom": 2.5, "interaction_parameter_eV_per_shared_site": 0.053, "formation_energy_eV_per_atom": -0.201, "density_g_per_cm3": 5.54, "volume_Å3_per_atom": 21.05, "volume_above_vegards_law_percent": 0.1, "mean_nearest_neighbour_distances_Å": {"Cu–S": 2.26, "Cu–Se": 2.39, "As–S": 2.34, "As–Se": 2.45}}, "ground_state": {"method": "r²SCAN", "program": "dft", "energy_above_hull_meV_per_atom": 7}, "notes_on_the_results": {"notes": ["The bowing has no value, since the alloy has no gap. Taken as they stand, the gaps would give 2.35 eV.", "That figure is of the gap at Γ, which is 0.87 eV in Cu3AsS4 and 0.02 in Cu3AsSe4.", "Cu3AsSe4's gap counts as negative, since its bands are inverted.", "Among measured and predicted phases the hull is of Cu3AsSe4 (I-42m), Cu9As4S12 (R3), CuSe (P-3m1) and As2Se3 (P2_1/c), and lies 5 meV per atom below the end members in this structure, from which the mixing energy is taken.", "The mixing energy takes the end members on the cell's own k-points, and would be 2.7 meV per atom with them on their usual meshes. In our tests on small cells of metals, the k-points left errors of up to 4 meV per atom in the mixing energy.", "The structure is the supercell's average, in Cu3AsS4's symmetry, and the atoms lie up to 0.19 Å from its sites. A learned potential took the relaxation's first steps, and DFT finished it.", "The formation energy is relative to fcc Cu, black As (not its usual form), trigonal Se and orthorhombic S₈."]}, "run_times": {"this_property": ["r²SCAN single point, 6 runs (8 atoms): from 9 s (245 k-points, light settings) to 17 s (75 k-points, spin-polarised) on 4 vCPUs, summing to 75 s.", "r²SCAN relaxation (8 atoms, 245 k-points, 5 steps): 10 s on 4 vCPUs (AMD EPYC 9R45).", "r²SCAN single point with band energies, 2 runs (8 atoms, 400 k-points): 16 s (bands at 14 k-points) and 31 s (bands at 153 k-points) on 4 vCPUs (AMD EPYC).", "r²SCAN single point with band energies (8 atoms, 400 k-points, bands at 463 k-points): 16 s on 16 vCPUs (AMD EPYC).", "The learned potential PET-MAD, first guess at the structure, which DFT may not use (8 atoms): 11 s on 4 vCPUs (Intel Xeon).", "r²SCAN single point, 7 runs (8 atoms): from 11 s (200 k-points, light settings) to 23 s (600 k-points) on 4 vCPUs (AMD EPYC), summing to 2.0 min.", "r²SCAN single point, 3 runs: from 20 s (8 atoms, 720 k-points) to 7.8 min (96 atoms, 60 k-points) on 16 vCPUs (AMD EPYC), summing to 8.8 min.", "r²SCAN relaxation (8 atoms, 245 k-points, 4 steps): 25 s on 4 vCPUs (AMD EPYC).", "r²SCAN relaxation (96 atoms, 2×2×2 k-mesh, 4 steps): 2.5 min on 16 vCPUs (AMD EPYC).", "r²SCAN single point with band energies, 5 runs (8 atoms): from 7 s (12 k-points, bands at 3 k-points) to 33 s (245 k-points, bands at 114 k-points) on 4 vCPUs (AMD EPYC), summing to 77 s.", "r²SCAN single point with band energies, 2 runs: 24 s (8 atoms, 245 k-points, bands at 392 k-points) and 48 s (96 atoms, 1 k-point, bands at 4 k-points) on 16 vCPUs (AMD EPYC).", "The learned potential PET-MAD, relaxations of the shaken end members, with the choice of their supercell (96 atoms): 56 s on 4 vCPUs (Intel Xeon).", "HSE06 single point with band energies, 4 runs (8 atoms, bands at 3 k-points): from 16 s (12 k-points) to 37 s (5×5×5 k-mesh) on 16 vCPUs (AMD EPYC), summing to 95 s.", "icet and the learned potential PET-MAD, search for a special quasirandom structure, and its relaxation to start DFT from (96 atoms): 49 s on 4 vCPUs (AMD EPYC).", "r²SCAN+SOC single point with band energies, 2 runs (8 atoms, 12 k-points, bands at 3 k-points): 16 to 28 s each on 4 vCPUs (AMD EPYC).", "r²SCAN+SOC single point with band energies (96 atoms, 1 k-point, bands at 1 k-point): 2.2 min on 16 vCPUs (AMD EPYC).", "HSE06 single point with unfolded bands (96 atoms, 1 k-point, bands at 3 k-points): 40 min on 32 vCPUs (AMD EPYC).", "Together these used 27 vCPU-hours.", "Its runs, timed or not, include those on its pure end members."]}}